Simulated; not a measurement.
{"formula": "HfTe4", "space_group": "P4/mcc", "property": "surface energy and work function", "of": {"face": "(1 0 0)", "termination": "Te, with Te at 1.26 Å and Hf at 2.18 Å beneath it as cut"}, "method": {"name": "r²SCAN+rVV10 on a slab", "program": "dft", "known_error": "In our r²SCAN tests, work functions were 0.2 eV too low on average and up to 0.7 (37 faces of 16 crystals), and five elements' mean surface energies within 21% of measurement; compounds' are untested."}, "notes": ["The surface stress is rough: in our test on one face of a metal, it went from 0.8 to 1.9 N/m with the mesh and the thickness.", "The cut breaks 4.2 Te–Te (2.88 Å) bonds per nm², for the two new faces together.", "The slab is bare and stoichiometric. A learned potential (PET-OMat) chose its cut and starting positions, from which r²SCAN+rVV10 relaxed it. A reconstruction may have been missed, and no other thickness was tried.", "The values leave out spin–orbit coupling."], "structure": {"cell": {"a": 6.577, "c": 7.235}, "sites": [["Hf", "2a", 0, 0, 0.25], ["Te", "8m", 0.1396, 0.331, 0]], "relaxed_in": "r²SCAN+rVV10", "starting_structure": "a calculated one, made by putting other elements into a structure from the Materials Project or the Crystallography Open Database and relaxing it with the learned potential PET-OMat", "slab": {"atoms": 20, "thickness_A": 13.2, "surface_cell": {"a": 6.58, "b": 7.24, "gamma": 90.0}}}, "values": {"surface_energy_J_per_m2": 0.42, "work_function_eV": 5.04, "tensile_surface_stress_averaged_over_directions_N_per_m": -0.2, "outer_atoms_move_out_from_slab_middle_A": {"Te": -0.2}}, "ground_state": {"method": "r²SCAN+rVV10", "program": "dft", "energy_above_hull_meV_per_atom": 20, "magnetic_order": "none"}, "run_times": {"this_property": ["The learned potential PET-OMat, first guess at the structure, which DFT may not use (10 atoms): 9 s on 4 vCPUs (Intel Xeon).", "The learned potential PET-OMat, screening and relaxations of candidate slabs, 3 runs (at most 112 atoms): from 49 s (1 face) to 3.0 min (13 faces) on 16 vCPUs, summing to 4.9 min.", "r²SCAN+rVV10 relaxation in a fixed cell (30 atoms, 20 k-points, cell with vacuum, 6 steps): 2.5 min on 4 vCPUs (Intel Xeon 6975P-C).", "r²SCAN+rVV10 single point (30 atoms, 48 k-points, cell with vacuum): 68 s on 16 vCPUs (AMD EPYC).", "r²SCAN+rVV10 single point (10 atoms, 672 k-points): 71 s on 4 vCPUs (AMD EPYC 9R45).", "r²SCAN+rVV10 relaxation in a fixed cell, 2 runs (cell with vacuum, 7 steps): 29 s (20 atoms, 30 k-points) and 96 s (30 atoms, 24 k-points) on 16 vCPUs (AMD EPYC).", "r²SCAN+rVV10 single point, 4 runs: from 16 s (10 atoms, 720 k-points) to 99 s (30 atoms, 54 k-points, cell with vacuum) on 16 vCPUs (AMD EPYC), summing to 3.1 min.", "Together these used 3.2 vCPU-hours.", "These runs were for 3 cuts of its faces together."]}}